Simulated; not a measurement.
{"formula": "NiPtCuSn", "space_group": "Pmmm", "property": "plasma frequency and Fermi velocity", "method": {"name": "r²SCAN", "program": "The DFT code and BoltzTraP2 26.3.1", "known_error": "In our tests on 28 metals, its plasma frequencies missed the measured ones by 13% in the median and were mostly too high, most of all in the magnets Fe and FeSn, at 1.7 and 2.6 times the measured."}, "notes": ["BoltzTraP2 interpolated the bands from 559 irreducible k-points. The sums over the Fermi surface are at 300 K, without spin–orbit coupling. The plasma frequency is Drude's, unscreened. All electrons are taken to have one mean free path λ, which isn't calculated. Correlations that make electrons heavier are left out."], "structure": {"cell": {"a": 3.77, "b": 3.814, "c": 3.974}, "sites": [["Ni", "1a", 0, 0, 0], ["Pt", "1d", 0.5, 0, 0.5], ["Cu", "1g", 0, 0.5, 0.5], ["Sn", "1f", 0.5, 0.5, 0]], "relaxed_in": "r²SCAN", "starting_structure": "a calculated one from the Alexandria database"}, "values": {"plasma_frequency_eV": 6.03, "rms_fermi_velocity_1e5_m_per_s": 7.36, "resistivity_times_mean_free_path_1e-16_ohm_m2": 10.4, "lowest_plasma_frequency_eV": 4.67, "highest_plasma_frequency_eV": 7.47, "resistivity_times_mean_free_path_along_best_axis_1e-16_ohm_m2": 6.71, "resistivity_times_mean_free_path_along_worst_axis_1e-16_ohm_m2": 15.8}, "ground_state": {"method": "r²SCAN", "program": "dft", "energy_above_hull_meV_per_atom": 82, "magnetic_order": "none"}, "notes_on_the_results": {"notes": ["The plasma frequency is 7.47 eV along b, 5.63 along c and 4.67 along a, with a root mean square of 6.03. On their own k-mesh, these sums have 0.37 states per eV and atom at the Fermi level.", "The resistivity times λ is 6.71 × 10⁻¹⁶ Ω m² along b, 13.1 along c and 15.8 along a, with a harmonic mean of 10.4."]}, "run_times": {"this_property": ["r²SCAN single point with band energies, 3 runs (4 atoms, 700 k-points): from 13 s (bands at 221 k-points) to 18 s (bands at 320 k-points) on 4 vCPUs (Intel Xeon), summing to 48 s.", "BoltzTraP2, band interpolation and Boltzmann transport, 2 runs (4 atoms, 3 bands): 8 s (221 irreducible k-points) and 9 s (559 irreducible k-points) on 4 vCPUs (Intel Xeon).", "Together these used 4.3 vCPU-minutes."]}}